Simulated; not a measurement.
{"step": "CH3CHCHC* → CH2CHCHC* + H*", "face": "Mo(110)", "about": "Part of a network of reactions for the thermal atomic layer deposition of Mo on itself. The slab was cut from the crystal at rev-vdW-DF2's lattice (a = 3.149 Å), and is 6.7 Å thick, with its lowest 50% of atoms held. In rev-vdW-DF2's tests of this slab with Cl, CO and an adatom, a finer k-mesh than the energies' moved an energy of adsorption by up to 0.03 eV (1.5%), a wider cell (where the site was the same) by 0.02 eV (0.8%), and more held layers by 0.02 eV (0.9%), where the percentages are of those energies' mean size. ", "method": "Plane-wave PAW DFT in our DFT code. rev-vdW-DF2 made the structures and vibrations, from starts that learned potentials proposed, and r²SCAN+rVV10, optB88-vdW and RPBE are single points on those structures. optB88-vdW is close kin to rev-vdW-DF2, so their agreement shows little, and RPBE has no dispersion, so it binds large fragments too weakly. A star marks what is adsorbed. Each fragment is alone in its cell on a clean face, where a film that grows is crowded and rough. Energies are electronic, with no zero-point energy unless they say so. The slab is Mo64, with its lowest 32 atoms held, in a cell of 1.12 nm² by 25 Å, with a dipole correction. Its k-mesh is 2×2 shifted for structures and 3×3 for energies, which are extrapolated from a Gaussian smearing of 0.2 eV. Each energy had a search for lower electronic states. rev-vdW-DF2's also tested for a magnet, and the other methods have spin only where it found one. Wavenumbers are with the slab held still, so by the reduced mass the stretch of a bond to one of its atoms is too low, by up to about half where that atom is much the lighter. Reactants and products are each at their lowest found, and apart, from runs that aren't among those timed here. Atoms count as bonded within 1.22 times the sum of their covalent radii plus 0.1 Å, and hollows of different stacking aren't told apart.", "search": "The learned potential PET-MAD began 18 scans and 40 guesses with the bonds half made, and refined the lowest, which it also tried at 24 other places. Another learned potential climbed from 32 copies of the lowest tops. DFT tried 4 of the lowest paths, and a lower one may exist. Moves between sites and conformers are taken to be faster than the step. One calculator jumped between all these structures, which is the likely cause of any warning on its trajectory's energy.", "known_errors": ["Against 15 barriers of small molecules on Ru, Rh, Ir and NiAl, derived from measurements (three are those of functionals that match molecular beams, one of them RPBE), the mean absolute error was 0.41 eV (46% of the mean size) in rev-vdW-DF2, 0.50 (55%) in r²SCAN+rVV10, 0.35 (39%) in optB88-vdW and 0.16 (18%) in RPBE. On average rev-vdW-DF2 put the 7 from the gas 0.56 eV (77%) too low, the 5 splittings on the surface 0.29 eV (31%) too low and the 3 recombinations 0.28 eV (22%) too high. In rev-vdW-DF2, 29 differences between them of over 0.2 eV (0.87 on average) were 58% off, and 86% had the right sign. So rev-vdW-DF2 missed our pass mark (0.2 eV and 25%, with differences under 50% off and 85% right in sign). RPBE met it. Trends between faces are barely tested. No measured case had a halogen, a precursor or a large ligand, or was on Mo or a silicide.", "A random 162 steps were searched again on PET-MAD alone, about three times as hard and from another seed. In rev-vdW-DF2 its top was over 0.1 eV lower (about 14% of a typical barrier) in 24, and that much higher in 11. Only 10 of the lower ones were converged saddles that lead to the products, and those were at most 0.5 eV lower.", "As a test of the program alone, VASP made r²SCAN+rVV10 single points on the same structures for 1099 steps of smaller fragments without spin. Its barriers differed from our DFT code's by a mean 0.004 eV (0.6% of their mean size), and by at most 0.03."], "outcome": "The top is a saddle that was converged on DFT's forces, with a negative curvature along its mode. DFT relaxations from its two sides gave the structures before and after it. Those could stop at 0.05 eV/Å, so either may be a shelf and no true minimum.", "top_above_the_reactants_eV": {"rev-vdW-DF2": 0.49, "r²SCAN+rVV10": 0.51, "optB88-vdW": 0.54, "RPBE": 0.56, "range": "0.07 eV, 13% of their mean size (0.05 eV without RPBE)"}, "reaction_energy_eV": {"rev-vdW-DF2": -0.6, "r²SCAN+rVV10": -0.71, "optB88-vdW": -0.52, "RPBE": -0.46, "range": "0.25 eV, 44% of their mean size (0.19 eV without RPBE)", "signs": "agree"}, "rates": {"about": "By transition-state theory, at kT/h over the highest in free energy of the top and the two sides, with no tunnelling, diffusion or count of equivalent paths. Where two fragments meet, a constant is per site, and is to be multiplied by both coverages. The adsorbate's atoms vibrate harmonically on a rigid slab, with imaginary modes and those under 50 cm⁻¹ raised to that, which understates the entropy of what is loosely bound.", "°C": [200, 300, 400], "forward": {"rev-vdW-DF2_zero_point_change_to_the_top_eV": -0.14, "rev-vdW-DF2_prefactor_over_the_top_at_300_°C_per_s": "3.2e+12", "log10_rate_constant_per_s": {"rev-vdW-DF2": [8.8, 9.5, 10.0], "r²SCAN+rVV10": [8.5, 9.2, 9.8], "optB88-vdW": [8.2, 9.0, 9.6], "RPBE": [8.0, 8.8, 9.4], "range": [0.8, 0.7, 0.6], "range_without_RPBE": [0.6, 0.5, 0.4]}}, "backward": {"rev-vdW-DF2_zero_point_change_to_the_top_eV": 0.0, "rev-vdW-DF2_prefactor_over_the_top_at_300_°C_per_s": "1.0e+13", "log10_rate_constant_per_s": {"rev-vdW-DF2": [1.3, 3.4, 4.9], "r²SCAN+rVV10": [-0.1, 2.2, 3.8], "optB88-vdW": [1.6, 3.6, 5.1], "RPBE": [2.0, 3.9, 5.3], "range": [2.1, 1.7, 1.5], "range_without_RPBE": [1.7, 1.4, 1.3]}}}, "in_rev-vdW-DF2": {"apart": {"CH3CHCHC*": "C to 3 Mo; C to 1 Mo; C to 2 Mo; H to 1 Mo", "CH2CHCHC*": "C to 3 Mo (×2); C to 1 Mo; C to 2 Mo; H to 1 Mo", "H*": "H to 3 Mo"}, "along_the_path": {"before": {"eV_against_the_top_on_the_structures_mesh": -0.47, "parting_C6–H7_Å": 1.13, "bonded": "C to 3 Mo; C to 1 Mo; C to 2 Mo; H to 1 Mo"}, "top": {"eV_against_the_top_on_the_structures_mesh": 0.0, "parting_C6–H7_Å": 1.53, "bonded": "C to 3 Mo (×2); C to 1 Mo (×2); H to 1 Mo (×2)"}, "after": {"eV_against_the_top_on_the_structures_mesh": -0.81, "parting_C6–H7_Å": 2.74, "bonded": "C to 3 Mo (×2); C to 1 Mo (×2); H to 1 Mo; H to 3 Mo"}}, "at_the_top": {"bonds_to_the_slab_Å": {"C1–Mo(s)": [2.06, 2.16, 2.17], "C2–Mo(s)": [2.23], "C4–Mo(s)": [2.37, 2.6, 2.68], "H5–Mo(s)": [2.12], "C6–Mo(s)": [2.37], "H7–Mo(s)": [1.82]}, "own_bonds_Å": {"C1–C2": 1.43, "C2–H3": 1.1, "C2–C4": 1.46, "C4–H5": 1.14, "C4–C6": 1.48, "C6–H8": 1.1, "C6–H9": 1.1}, "bader_charge_e": -1.43, "bader_charges_e": {"C1": -0.82, "C2": -0.13, "H3": 0.04, "C4": -0.26, "H5": -0.02, "C6": -0.17, "H7": -0.16, "H8": 0.05, "H9": 0.04}, "work_function_eV": {"clean": 4.84, "with_it": 4.43}, "d_band_centre_of_the_bonded_atoms_when_clean_eV": -0.21, "largest_move_of_a_slab_atom_Å": 0.17, "wavenumbers_cm-1": "1049i 141 194 260 293 371 408 455 502 558 568 742 761 893 993 1025 1068 1112 1164 1227 1294 1389 1666 2534 2970 3008 3037", "structure_Å": "C1 0.00 0.00 1.37; C2 0.20 1.17 2.17; H3 1.05 1.28 2.85; C4 -0.70 2.29 1.97; H5 -1.81 2.03 2.07; C6 -0.37 3.65 2.45; H7 0.65 4.40 1.59; H8 -1.21 4.27 2.78; H9 0.44 3.66 3.19; Mo(s) -1.36 -0.88 0.10; Mo(s) 1.41 -1.00 0.07; Mo(s) 0.44 1.63 0.00; Mo(s) -2.36 1.77 0.04; Mo(s) -0.47 4.25 0.16"}}, "run_times": ["a search for a fragment's poses with the learned potential PET-MAD (73 atoms): 270 s on 16 vCPUs (AMD EPYC).", "a search for a step's saddles with the learned potential PET-MAD (73 atoms): 308 s on 16 vCPUs (AMD EPYC).", "rev-vdW-DF2 search for a saddle and its ends in our DFT code, with the learned potential PET-MAD choosing the steps, 2 runs (73 atoms): 693 to 975 s each on 16 vCPUs (AMD EPYC).", "rev-vdW-DF2 relaxation of a slab in our DFT code (64 atoms): 29 s on 16 vCPUs (AMD EPYC).", "rev-vdW-DF2 single point on a slab in our DFT code, with a search for lower electronic states, 3 runs (64 to 73 atoms): 20 to 310 s each on 16 vCPUs (AMD EPYC).", "r²SCAN+rVV10 single point on a slab in our DFT code, with a search for lower electronic states, 2 runs (64 to 73 atoms): 166 to 239 s each on 16 vCPUs (AMD EPYC).", "optB88-vdW single point on a slab in our DFT code, with a search for lower electronic states, 2 runs (64 to 73 atoms): 41 to 78 s each on 16 vCPUs (AMD EPYC).", "RPBE single point on a slab in our DFT code, with a search for lower electronic states, 2 runs (64 to 73 atoms): 45 to 52 s each on 16 vCPUs (AMD EPYC).", "searches for saddles and their ends with a learned potential, and not DFT (73 atoms): 16 s on one shared H100.", "rev-vdW-DF2 force constants of an adsorbate by finite differences in our DFT code, 2 runs (73 atoms): 435 to 695 s each on 16 vCPUs (AMD EPYC)."]}